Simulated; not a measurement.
{"material": "amorphous In₅₄Zn₂₉Al₁₁Ga₆ oxide", "family": "amorphous oxide semiconductors", "design": {"base": "In", "second": "Ga", "second_percent": 6, "third": "Al", "third_percent": 11, "fourth": "Zn", "fourth_percent": 29}, "nominal_atomic_percent": {"Al": 4.67, "Ga": 2.55, "In": 22.93, "O": 57.54, "Zn": 12.31}, "method": "One cell of this glass, which learned potentials quenched from the melt and DFT then relaxed. One cell's values scatter about the glass's. Springs kept the hot anions from pairing. So fast a quench leaves more disorder than a real glass has, and the composition may really crystallise or unmix. VASP then calculated the cells in r²SCAN+rVV10 at one k-point, without spin. A cell counts as relaxed if no force is over 0.15 eV/Å. A learned potential proposes how the ions follow a strain or a field, and directions in which it slides are pinned. That can leave one cell's modulus a fifth too high. The moduli are Voigt's averages, an upper bound. Neighbours are counted within 1.32 times the cation's usual distance to its three nearest anions, and their means are over the cations. The mean bond length averages each kind of bond's median. The formation energy is from the elements' crystals and molecules, whose runs had their own cutoff and k-meshes, with no correction. The electrons' responses are plain r²SCAN's. ε∞ is from our DFT code, by perturbation theory on a 3×3×3 mesh, with the cells as VASP had relaxed them. The ions' part of κ is VASP's, with Born charges from a finite field at one k-point. The spectrum is VASP's, of independent electrons on a 3×3×3 mesh, with the empty bands raised by HSE06's shift. Tauc's line is fitted where α is 30,000 to 200,000 per cm, and no gap is given where it ends well below the cells' lowest transitions. The index is at 633 nm, from our DFT code's ε∞, with that spectrum's dispersion.", "check_against_measurements": {"summary": "Against measurements on dense films and bulk glasses of oxides and oxynitrides, this method's mean error, and its root-mean-square error in a change, were: density 1% low and 5% (45 cases); Young's modulus 18% low and 21% (29 cases); index 1% high and 3% (34 cases); dielectric constant κ 3% low and 37% (76 cases); Tauc gap 13% low and 23% (31 cases, and 1 with no value). Over amorphous materials of all sorts, they were 1% high and 2% for 50 bond lengths, and 1% high and 13% for 53 coordination numbers. No formation energy or thermal conductivity was compared. Those cases had ε∞ from VASP's finite field at one k-point, so the index and κ with our DFT code's ε∞ haven't been compared with measurements.", "properties": {"density": {"bar": "met", "least_change_taken_as_resolved": "12%"}, "Young's modulus": {"bar": "missed, with an error in a change of 21% (23% among films), against a bar of 11% and 64% for predicting no change", "least_change_taken_as_resolved": "26%"}, "refractive index": {"bar": "missed, with an error in a change of 4.1% among films, against a bar of 3.5% and 19% for predicting no change", "least_change_taken_as_resolved": "7%"}, "dielectric constant κ": {"bar": "missed, with an error in a change of 37% (45% among films), against a bar of 15% and 90% for predicting no change", "least_change_taken_as_resolved": "57%"}, "mean bond length": {"bar": "missed, with an error in a change of 2.7% among films, against a bar of 2% and 22% for predicting no change", "least_change_taken_as_resolved": "4%"}, "mean coordination number": {"bar": "missed, with an error in a change of 13% (15% among films), against a bar of 10% and 69% for predicting no change", "least_change_taken_as_resolved": "17%"}}}, "atoms_in_the_cell": {"Al": 5, "Ga": 2, "In": 23, "O": 57, "Zn": 12}, "density_g_per_cm3": 6.315, "youngs_modulus_gpa": 121.569, "mean_coordination": 5.214, "mean_bond_length_angstrom": 2.087, "formation_energy_ev_per_atom": -1.917, "static_dielectric_constant": 15.094, "refractive_index": 2.136, "bulk_modulus_gpa": 97.138, "shear_modulus_gpa": 47.068, "electronic_dielectric_constant": 4.316, "hse06_gap_between_levels_at_gamma_ev": 2.293, "failures": [], "structure_from_the_learned_potential": {"cubic_cell_side_angstrom": 10.706, "positions_angstrom": {"Al": [[7.414, 0.44, 1.633], [8.754, 1.526, 7.381], [6.019, 1.193, 9.227], [3.535, 2.682, 8.404], [10.564, 10.498, 4.649]], "Ga": [[1.22, 2.541, 5.868], [2.468, 1.157, 3.066]], "In": [[2.576, 8.947, 5.118], [9.76, 4.306, 6.007], [10.607, 7.378, 3.809], [2.611, 5.674, 6.28], [8.262, 4.032, 9.532], [10.559, 7.967, 9.957], [4.792, 2.194, 1.185], [0.698, 4.786, 8.849], [7.474, 1.812, 4.73], [7.748, 5.75, 4.092], [4.397, 0.816, 5.963], [6.03, 3.738, 6.878], [0.98, 0.332, 7.941], [1.211, 2.504, 0.172], [10.681, 10.08, 1.539], [4.911, 9.672, 2.86], [4.135, 5.646, 9.146], [6.003, 5.784, 1.105], [7.757, 6.394, 7.453], [2.757, 7.398, 1.469], [10.272, 2.42, 3.065], [5.228, 8.69, 6.949], [10.448, 8.221, 6.722]], "O": [[6.144, 6.572, 3.074], [9.41, 9.006, 4.99], [4.044, 4.265, 7.552], [5.557, 3.937, 2.058], [9.026, 6.694, 2.571], [4.575, 7.69, 8.743], [9.296, 9.005, 0.511], [1.089, 1.29, 4.406], [2.228, 6.312, 8.316], [9.075, 0.97, 1.248], [9.161, 7.875, 8.319], [2.592, 1.852, 6.999], [1.444, 8.814, 0.551], [0.477, 3.755, 4.501], [3.968, 7.318, 5.924], [7.985, 4.592, 0.792], [5.704, 9.864, 4.995], [6.865, 7.338, 0.088], [5.441, 2.578, 5.101], [3.358, 5.063, 4.388], [8.421, 3.7, 3.755], [4.219, 8.883, 0.745], [9.27, 0.848, 3.986], [6.597, 5.496, 5.848], [7.797, 0.438, 6.366], [6.184, 10.098, 8.829], [0.818, 10.007, 6.082], [3.966, 5.892, 0.486], [0.648, 9.41, 3.397], [6.962, 9.587, 2.291], [7.658, 2.046, 8.869], [10.465, 1.877, 6.856], [9.473, 0.17, 8.505], [10.176, 2.963, 9.744], [1.907, 0.762, 9.764], [1.05, 1.125, 1.779], [0.371, 3.775, 1.709], [1.218, 6.329, 2.491], [6.417, 0.966, 0.291], [6.525, 5.014, 8.664], [5.196, 1.791, 7.644], [1.094, 4.283, 6.829], [2.341, 3.6, 9.501], [0.023, 5.985, 10.396], [0.989, 8.888, 8.434], [7.191, 8.28, 6.803], [9.336, 5.032, 8.008], [8.106, 3.029, 6.445], [3.456, 9.79, 6.988], [3.401, 0.053, 4.264], [4.584, 2.266, 9.843], [1.224, 7.289, 5.52], [3.06, 2.895, 2.676], [3.753, 0.492, 1.755], [3.55, 8.113, 3.329], [9.324, 6.281, 5.441], [6.725, 1.598, 2.771]], "Zn": [[4.544, 3.652, 3.777], [2.891, 10.229, 0.191], [7.984, 9.56, 8.226], [7.451, 3.306, 2.1], [2.759, 8.257, 8.356], [7.586, 9.509, 5.218], [1.812, 4.532, 3.104], [7.927, 8.046, 1.538], [10.035, 5.411, 1.383], [9.145, 1.239, 10.084], [4.613, 6.628, 4.221], [5.63, 8.678, 10.148]]}}, "structure_relaxed_by_dft": {"cubic_cell_side_angstrom": 10.664, "positions_angstrom": {"Al": [[7.395, 0.419, 1.646], [8.738, 1.513, 7.37], [6.007, 1.182, 9.205], [3.507, 2.616, 8.419], [10.504, 10.45, 4.624]], "Ga": [[1.218, 2.559, 5.812], [2.447, 1.149, 3.037]], "In": [[2.554, 8.906, 5.092], [9.694, 4.261, 5.978], [10.556, 7.328, 3.796], [2.609, 5.649, 6.267], [8.226, 4.007, 9.502], [10.486, 7.967, 9.908], [4.806, 2.193, 1.215], [0.67, 4.78, 8.803], [7.414, 1.753, 4.736], [7.7, 5.72, 4.083], [4.355, 0.81, 5.949], [5.982, 3.703, 6.88], [1.028, 0.347, 7.886], [1.269, 2.537, 0.176], [10.64, 10.033, 1.551], [4.899, 9.635, 2.847], [4.077, 5.561, 9.136], [5.978, 5.755, 1.103], [7.693, 6.364, 7.439], [2.749, 7.396, 1.444], [10.199, 2.414, 3.035], [5.194, 8.666, 6.955], [10.405, 8.18, 6.698]], "O": [[6.133, 6.599, 3.054], [9.373, 8.941, 4.943], [4.001, 4.216, 7.51], [5.551, 3.945, 2.099], [8.979, 6.646, 2.566], [4.559, 7.613, 8.719], [9.23, 9.007, 0.517], [1.042, 1.289, 4.35], [2.191, 6.293, 8.298], [9.041, 1.018, 1.289], [9.098, 7.858, 8.276], [2.572, 1.854, 6.941], [1.445, 8.828, 0.514], [0.464, 3.762, 4.452], [3.956, 7.296, 5.9], [7.956, 4.556, 0.798], [5.679, 9.87, 4.97], [6.871, 7.276, 0.069], [5.407, 2.542, 5.101], [3.335, 5.046, 4.37], [8.384, 3.66, 3.766], [4.226, 8.847, 0.73], [9.197, 0.822, 3.968], [6.556, 5.441, 5.824], [7.803, 0.37, 6.387], [6.152, 10.043, 8.767], [0.796, 9.978, 6.051], [3.937, 5.856, 0.518], [0.666, 9.367, 3.388], [6.968, 9.533, 2.346], [7.646, 2.018, 8.857], [10.412, 1.902, 6.803], [9.495, 0.183, 8.496], [10.174, 2.951, 9.697], [2.145, 0.89, 9.599], [1.067, 1.108, 1.702], [0.365, 3.763, 1.688], [1.21, 6.329, 2.455], [6.393, 0.892, 0.294], [6.475, 4.978, 8.654], [5.138, 1.742, 7.652], [1.077, 4.278, 6.792], [2.37, 3.654, 9.48], [10.631, 5.983, 10.335], [0.98, 8.886, 8.41], [7.137, 8.213, 6.721], [9.27, 5.003, 7.971], [8.033, 2.98, 6.435], [3.413, 9.759, 6.982], [3.364, 0.059, 4.256], [4.668, 2.381, 9.837], [1.214, 7.248, 5.501], [3.044, 2.891, 2.637], [3.759, 0.491, 1.747], [3.532, 8.088, 3.309], [9.281, 6.243, 5.42], [6.657, 1.573, 2.767]], "Zn": [[4.516, 3.636, 3.789], [2.924, 10.224, 0.15], [7.956, 9.561, 8.106], [7.426, 3.277, 2.108], [2.743, 8.22, 8.365], [7.546, 9.427, 5.143], [1.804, 4.538, 3.065], [7.891, 7.996, 1.547], [9.979, 5.388, 1.369], [9.139, 1.233, 10.074], [4.601, 6.607, 4.199], [5.641, 8.621, 10.093]]}}, "run_times": ["r²SCAN response to a field in our DFT code, 4 runs (99 to 101 atoms): 25 to 30 s each on one H100."]}